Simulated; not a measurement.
{"formula": "C12H16CaN12O16Rb2", "space_group": "C2/m", "property": "electric field gradients and quadrupole couplings", "method": {"name": "r²SCAN+rVV10", "program": "dft", "known_error": "In our tests on 74 crystals, 83 quadrupole couplings of various elements lay typically 10% from the measured ones, and within 25% four times in five, though small ones can be far off."}, "notes": ["The gradients are for atoms at rest. Vzz is the tensor's principal value of largest size. A coupling is the size of eQVzz/h, for the isotope's tabulated quadrupole moment Q (Stone, IAEA, INDC(NDS)-0833, 2021). A site's number counts its element's sites in the structure's order.", "Our tests had no ²H, and no ¹⁴N in a molecule. Where water or a CH₃, NH₃ or NH₄ group turns, a measured coupling is an average, and can be far smaller.", "The remaining notes are on the crystal's structure and ground state.", "The gap in r²SCAN+rVV10 is typically 20 to 30% too narrow, by our tests."], "caution": "Some of these results are doubtful; see the notes after them.", "structure": {"cell": {"a": 10.555, "b": 16.5, "c": 6.89, "beta": 98.51}, "sites": [["Rb", "4i", 0.3616, 0, 0.2282], ["Ca", "2a", 0, 0, 0], ["C", "4g", 0, 0.3186, 0], ["C", "4h", 0, 0.3101, 0.5], ["C", "8j", 0.1023, 0.1812, 0.5911], ["C", "8j", 0.1026, 0.1896, 0.092], ["O", "4g", 0, 0.3928, 0], ["O", "4h", 0, 0.3842, 0.5], ["O", "4i", 0.101, 0, 0.3324], ["O", "4i", 0.1879, 0, 0.8527], ["O", "8j", 0.1994, 0.1463, 0.677], ["O", "8j", 0.1988, 0.1543, 0.1782], ["N", "4g", 0, 0.1487, 0], ["N", "4h", 0, 0.14, 0.5], ["N", "8j", 0.1009, 0.2649, 0.5896], ["N", "8j", 0.1001, 0.2735, 0.0916], ["H", "8j", 0.0707, 0.0476, 0.3976], ["H", "8j", 0.1767, 0.3043, 0.1685], ["H", "8j", 0.1783, 0.2954, 0.6665], ["H", "8j", 0.1981, 0.0482, 0.7729]], "relaxed_in": "r²SCAN+rVV10", "starting_structure": "a measured one from the Crystallography Open Database"}, "values": {"sites": {"Rb": {"Vzz_1e21_V_per_m2": -0.49, "asymmetry": 0.59, "isotope": "87Rb", "quadrupole_coupling_size_MHz": 1.59, "highest_NQR_line_MHz": 0.841}, "Ca": {"Vzz_1e21_V_per_m2": 1.98, "asymmetry": 0.68, "isotope": "43Ca", "quadrupole_coupling_size_MHz": 1.95, "highest_NQR_line_MHz": 0.398}, "C1": {"Vzz_1e21_V_per_m2": 2.62, "asymmetry": 0.55}, "C2": {"Vzz_1e21_V_per_m2": 2.57, "asymmetry": 0.58}, "C3": {"Vzz_1e21_V_per_m2": 2.79, "asymmetry": 0.65}, "C4": {"Vzz_1e21_V_per_m2": 2.75, "asymmetry": 0.71}, "O1": {"Vzz_1e21_V_per_m2": -13.9, "asymmetry": 0.48, "isotope": "17O", "quadrupole_coupling_size_MHz": 8.6, "highest_NQR_line_MHz": 2.48}, "O2": {"Vzz_1e21_V_per_m2": -13.7, "asymmetry": 0.48, "isotope": "17O", "quadrupole_coupling_size_MHz": 8.51, "highest_NQR_line_MHz": 2.45}, "O3": {"Vzz_1e21_V_per_m2": -13.0, "asymmetry": 0.86, "isotope": "17O", "quadrupole_coupling_size_MHz": 8.04, "highest_NQR_line_MHz": 2.18}, "O4": {"Vzz_1e21_V_per_m2": -12.9, "asymmetry": 0.83, "isotope": "17O", "quadrupole_coupling_size_MHz": 8.01, "highest_NQR_line_MHz": 2.18}, "O5": {"Vzz_1e21_V_per_m2": -12.3, "asymmetry": 0.78, "isotope": "17O", "quadrupole_coupling_size_MHz": 7.61, "highest_NQR_line_MHz": 2.08}, "O6": {"Vzz_1e21_V_per_m2": -12.9, "asymmetry": 0.68, "isotope": "17O", "quadrupole_coupling_size_MHz": 7.97, "highest_NQR_line_MHz": 2.22}, "N1": {"Vzz_1e21_V_per_m2": 6.1, "asymmetry": 0.65, "Vzz_axis": "at 30° to its shortest bond (to C)", "isotope": "14N", "quadrupole_coupling_size_MHz": 3.02, "highest_NQR_line_MHz": 2.76}, "N2": {"Vzz_1e21_V_per_m2": 6.0, "asymmetry": 0.57, "Vzz_axis": "at 30° to its shortest bond (to C)", "isotope": "14N", "quadrupole_coupling_size_MHz": 2.97, "highest_NQR_line_MHz": 2.65}, "N3": {"Vzz_1e21_V_per_m2": -6.45, "asymmetry": 0.46, "Vzz_axis": "at 89° to the line to its nearest atom, an H", "isotope": "14N", "quadrupole_coupling_size_MHz": 3.19, "highest_NQR_line_MHz": 2.75}, "N4": {"Vzz_1e21_V_per_m2": -6.44, "asymmetry": 0.45, "Vzz_axis": "at 90° to the line to its nearest atom, an H", "isotope": "14N", "quadrupole_coupling_size_MHz": 3.18, "highest_NQR_line_MHz": 2.75}, "H1": {"Vzz_1e21_V_per_m2": 3.42, "asymmetry": 0.12, "isotope": "2H", "quadrupole_coupling_size_MHz": 0.236, "highest_NQR_line_MHz": 0.184}, "H2": {"Vzz_1e21_V_per_m2": 2.63, "asymmetry": 0.21, "isotope": "2H", "quadrupole_coupling_size_MHz": 0.182, "highest_NQR_line_MHz": 0.146}, "H3": {"Vzz_1e21_V_per_m2": 2.52, "asymmetry": 0.22, "isotope": "2H", "quadrupole_coupling_size_MHz": 0.174, "highest_NQR_line_MHz": 0.14}, "H4": {"Vzz_1e21_V_per_m2": 3.36, "asymmetry": 0.11, "isotope": "2H", "quadrupole_coupling_size_MHz": 0.232, "highest_NQR_line_MHz": 0.181}}}, "ground_state": {"method": "r²SCAN+rVV10", "program": "dft", "energy_above_hull_meV_per_atom": 4, "magnetic_order": "none"}, "notes_on_the_results": {"notes": ["By Löwdin's projections, N1's p orbital along the axis of Vzz holds 1.12 electrons, and the two across it 1.48 each on average; N3's p orbital along the axis of Vzz holds 1.58 electrons, and the two across it 1.26 each on average; N4's p orbital along the axis of Vzz holds 1.58 electrons, and the two across it 1.26 each on average. These counts move charge from anions to cations, so they compare only between sites with like neighbours, and to about 0.03 electron. In our tests such counts followed large changes of a gradient, but not always those of about 10%.", "Where the asymmetry is near 1, Vzz's sign and axis say little."]}, "run_times": {"this_property": ["r²SCAN+rVV10 single point with electric field gradients (59 atoms, 80 k-points): 25 s on 16 vCPUs (AMD EPYC).", "r²SCAN+rVV10 single point (59 atoms, 80 k-points): 44 s on 16 vCPUs (AMD EPYC).", "Together these used 18 vCPU-minutes."]}}